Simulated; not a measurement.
{"material": "C2/m CuAl(001) on Fm-3m Rh(100)", "family": "joints between two conductors", "design": {"substrate": "Rh", "film": "CuAl", "fit": 1}, "method": "One abrupt interface between two stoichiometric slabs in vacuum, at 0 K, with the film strained to the substrate. Indices are on the axes of each space group's standard setting. Each crystal was relaxed beforehand in r²SCAN+rVV10 in VASP. The learned potential PET-MAD ranked its faces and endings, and with D3 chose the arrangement, and but for magnetic metals and some other magnets set the film's thinning and inner displacements and each slab's far face, which DFT holds as they are. r²SCAN+rVV10 in our DFT code (PAW, 480 eV, dipole correction) relaxed up to 6 Å on each side of the interface, and the same atoms of each slab alone, for up to three pairs of endings. The values are those of the pair with the highest work of separation less the cost of its two cuts, which is the potential's less what the bare slabs gain in DFT.", "check_against_measurements": {"summary": "The works were compared with published values for 30 pairs. The 6 pairs of solid elements, whose values rest on estimated surface energies, were 0.27 J/m² off (root mean square), but the 24 of a metal on a carbide, nitride or boride, mostly measured as liquid drops and then raised by 28% (the median by which the solid metals' calculated surface energies exceed their liquids' measured surface tensions), were 1.3 J/m² too high on average, and their differences hardly beat predicting none (1.15 against 1.26 J/m²). The work functions of 41 faces, nearly all of elements, were 0.31 eV off, and 0.11 eV too low on average. Works between other compounds, and the distance, are unchecked. About a fifth of the library was added after this comparison: most of its magnets, ordered alloys and semimetals, every crystal of over 24 atoms, and those with Pr, Nd or a noble gas.", "properties": {"work of separation": {"bar": "missed, with an error in a change of 1.18 J/m², against a bar of 0.45 and 1.44 for predicting no change", "least_change_taken_as_resolved": "1.45 J/m²"}, "contact potential": {"bar": "missed, with an error in a change of 0.41 eV, against a bar of 0.30 and 0.82 for predicting no change", "least_change_taken_as_resolved": "0.45 eV"}}}, "warnings": ["Nothing tests how far the two crystals would react in time, or whether this interface could be grown. Other faces, endings or oxygen contents can give very different values."], "caution": "Some of these results are doubtful; see the notes after them.", "substrate": {"formula": "Rh", "space_group": "Fm-3m", "lattice_lengths_A": [3.795, 3.795, 3.795], "face": "(100)", "cells_in_the_ending": 1, "outer_planes_before_relaxing": "Rh, Rh at 1.9 Å", "bare_work_function_eV": 5.17}, "film": {"formula": "CuAl", "space_group": "C2/m", "lattice_lengths_A": [11.932, 4.062, 6.834], "face": "(001)", "cells_in_the_ending": 1, "outer_planes_before_relaxing": "CuAl₂, Cu₂ at 1.3 Å, Al₂ at 2.7 Å", "on_the_relaxed_bare_face": "each element's outermost atom lies at a depth of 0.0 Å for Al and 0.0 Å for Cu", "note": "The lattice lengths are the unstrained crystal's, and the bare levels the strained film's.", "bare_work_function_eV": 3.95}, "fit": "3 cells of CuAl(001) on 10 of Rh(100), with [130] along [01-2], in 72.0 Å² and 160 atoms; the film is strained by +0.6% and −1.5% in the plane and +0.4% along its normal", "values": {"work_of_separation_J_per_m2": 4.58, "shortest_distance_across_A": 2.38, "contact_potential_eV": -1.22}, "standard_errors": {"contact_potential_eV": 0.25, "shortest_distance_across_A": 0.03}, "definitions": {"work_of_separation_J_per_m2": "The energy to part the interface into two relaxed slabs, with the film still strained.", "shortest_distance_across_A": "The shortest distance between an atom of the substrate and one of the film.", "contact_potential_eV": "The film's work function less the substrate's, on the bare faces that join.", "standard_errors": "Rough allowances for tied endings, a field in a slab, charge in r²SCAN's bands or a semimetal's gap on the k-mesh. They aren't statistical, and leave out the method's own error."}, "search": ["the learned potential PET-MAD, with D3's dispersion, relaxed 40 placings of 3 pairs of endings, and has a work of separation of 4.84 J/m² for this one", "CuAl ends, before relaxing and in one cell of its face, in CuAl₂, Cu₂ at 1.3 Å, Al₂ at 2.7 Å"], "other_endings": ["in the same DFT with CuAl ending in Cu₂, Al₂ at 1.4 Å, Al at 1.7 Å, Cu₂ at 3.0 Å, which ranks 0.00 J/m² behind: contact potential −0.73 eV and work of separation 4.57 J/m², with a bare work function of 4.44 eV for CuAl and Al–Rh nearest across (its joined cell's furthest atom, of Al, moved 2.09 Å; less sure, for a rearranged joined cell)", "in the same DFT with CuAl ending in Cu₂, CuAl₂ at 1.3 Å, Cu₂ at 2.7 Å, which ranks 0.39 J/m² behind: contact potential −0.36 eV and work of separation 4.30 J/m², with a bare work function of 4.81 eV for CuAl and Al–Rh nearest across (its joined cell's furthest atom, of Cu, moved 2.36 Å; less sure, for a rearranged joined cell)", "another pair of endings ties with the first, in this ranking or in the potential's alone, so its values could have come first"], "bonding": "shortest distance across 2.38 Å (Al–Rh, the film's atom first); contacts within 1.17 times their covalent radii and 0.7 Å of both atoms' shortest: Al–Rh 33.3 per nm² at 2.38–2.73 Å, Cu–Rh 22.2 per nm² at 2.49–3.06 Å", "structure": {"cell_A": [[2.683, 8.049, 0.0], [-8.049, 2.683, 0.0], [0.0, 0.0, 43.2]], "symbols": "Rh Rh Rh Rh Rh Rh Rh Rh Rh Rh Rh Rh Rh Rh Rh Rh Rh Rh Rh Rh Rh Rh Rh Rh Rh Rh Rh Rh Rh Rh Rh Rh Rh Rh Rh Rh Rh Rh Rh Rh Rh Rh Rh Rh Rh Rh Rh Rh Rh Rh Rh Rh Rh Rh Rh Rh Rh Rh Rh Rh Rh Rh Rh Rh Rh Rh Rh Rh Rh Rh Cu Cu Al Al Al Cu Cu Al Cu Al Cu Cu Al Al Al Cu Cu Al Cu Al Cu Cu Al Al Al Cu Cu Al Cu Al Cu Cu Al Al Al Cu Cu Al Cu Al Cu Cu Al Al Al Cu Cu Al Cu Al Cu Cu Al Al Al Cu Cu Al Cu Al Cu Cu Al Al Al Cu Cu Al Cu Al Cu Cu Al Al Al Cu Cu Al Cu Al Cu Cu Al Al Al Cu Cu Al Cu Al", "substrate_atoms": 70, "positions_from_the_learned_potential_A": [[-2.68, 5.36, 7.36], [-4.02, 4.02, 9.17], [-5.37, 2.68, 11.06], [-4.02, 4.02, 12.96], [-5.36, 2.69, 14.84], [-4.04, 4.01, 16.75], [-5.42, 2.61, 18.75], [-2.68, 8.05, 7.36], [-4.02, 6.71, 9.17], [-5.37, 5.37, 11.06], [-4.02, 6.71, 12.96], [-5.36, 5.37, 14.85], [-4.03, 6.7, 16.74], [-5.37, 5.33, 18.73], [-5.36, 2.68, 7.36], [-4.02, 9.39, 9.17], [-5.37, 8.05, 11.06], [-4.02, 9.39, 12.96], [-5.37, 8.04, 14.84], [-4.03, 9.41, 16.68], [-5.34, 8.04, 18.56], [0.01, 5.36, 7.36], [-1.34, 4.02, 9.17], [-2.68, 2.68, 11.06], [-1.34, 4.02, 12.96], [-2.68, 2.69, 14.85], [-1.36, 4.04, 16.76], [-2.74, 2.67, 18.66], [0.01, 8.05, 7.36], [-1.34, 6.71, 9.17], [-2.68, 5.37, 11.06], [-1.34, 6.71, 12.96], [-2.69, 5.37, 14.86], [-1.32, 6.7, 16.73], [-2.71, 5.34, 18.67], [-2.68, 2.68, 7.36], [-1.34, 9.39, 9.17], [-2.68, 8.05, 11.06], [-4.02, 1.34, 12.96], [-2.68, 8.04, 14.85], [-1.36, 9.39, 16.74], [-2.68, 8.03, 18.57], [-5.36, 5.36, 7.36], [-6.71, 4.02, 9.17], [-5.37, 10.73, 11.06], [-6.71, 4.02, 12.96], [-0.0, 0.01, 14.84], [-6.67, 4.03, 16.76], [2.65, 8.04, 18.52], [-5.36, 8.05, 7.36], [-6.71, 6.71, 9.17], [0.0, 2.68, 11.06], [1.34, 4.02, 12.96], [0.01, 2.68, 14.84], [1.32, 3.99, 16.73], [-0.05, 2.71, 18.69], [-5.36, 10.73, 7.36], [1.34, 6.71, 9.17], [0.0, 5.37, 11.06], [1.34, 6.71, 12.96], [-0.01, 5.36, 14.85], [1.32, 6.69, 16.7], [0.08, 5.38, 18.7], [0.01, 2.68, 7.36], [-1.34, 1.34, 9.17], [0.0, 8.05, 11.06], [-1.34, 1.34, 12.96], [-0.0, 8.06, 14.85], [-1.32, 1.39, 16.69], [0.06, 8.14, 18.58], [0.23, 3.47, 35.84], [0.79, 5.99, 35.77], [-1.78, 2.47, 34.7], [-1.02, 5.09, 34.59], [-6.19, 6.97, 34.25], [-2.54, 4.32, 32.96], [-0.2, 3.26, 32.94], [2.16, 6.67, 31.72], [-6.29, 6.92, 31.67], [-0.42, 5.39, 31.66], [-2.52, 4.33, 30.41], [-0.17, 3.28, 30.33], [-6.33, 6.89, 29.1], [-1.85, 2.43, 28.88], [-0.95, 5.13, 28.65], [0.94, 6.05, 27.42], [-4.76, 7.69, 27.34], [1.2, 3.96, 26.09], [-0.99, 5.1, 26.06], [-1.4, 2.66, 26.04], [0.96, 6.1, 24.74], [-4.75, 7.74, 24.75], [-1.13, 5.1, 23.61], [-6.43, 6.89, 23.28], [-1.86, 2.44, 23.1], [0.05, 3.07, 21.9], [0.21, 5.62, 21.79], [-1.38, 4.07, 20.29], [-3.9, 6.51, 20.63], [-6.46, 6.87, 20.33], [-6.03, 2.58, 35.84], [-5.47, 5.09, 35.77], [-5.36, 9.62, 34.7], [-7.28, 4.19, 34.59], [-4.4, 3.4, 34.25], [-0.75, 0.75, 32.96], [-6.46, 2.37, 32.94], [-4.11, 5.78, 31.72], [-4.5, 3.35, 31.67], [-6.68, 4.49, 31.66], [-0.73, 0.75, 30.41], [-6.43, 2.39, 30.33], [-4.54, 3.31, 29.1], [-5.43, 9.59, 28.88], [-7.21, 4.24, 28.65], [-5.32, 5.16, 27.42], [-2.97, 4.12, 27.34], [-5.06, 3.06, 26.09], [-7.25, 4.2, 26.06], [-4.97, 9.82, 26.04], [-5.29, 5.18, 24.8], [-2.95, 4.11, 24.8], [-7.26, 4.08, 23.59], [-4.4, 3.27, 23.17], [-5.51, 9.49, 22.93], [-6.2, 2.49, 22.0], [-5.61, 5.02, 21.94], [-7.01, 3.96, 20.25], [-1.59, 1.49, 20.68], [-4.09, 3.88, 20.36], [-1.56, 7.05, 35.84], [-3.68, 1.52, 35.77], [-3.57, 6.04, 34.7], [-2.8, 8.66, 34.59], [0.07, 7.87, 34.25], [-4.33, 7.9, 32.96], [-1.99, 6.84, 32.94], [-2.32, 2.2, 31.72], [-0.03, 7.82, 31.67], [-2.21, 8.96, 31.66], [-4.31, 7.91, 30.41], [-1.96, 6.86, 30.33], [-0.07, 7.78, 29.1], [-3.64, 6.01, 28.88], [-2.74, 8.71, 28.65], [-3.53, 1.58, 27.42], [-1.18, 0.54, 27.34], [-0.59, 7.54, 26.09], [-2.78, 8.68, 26.06], [-3.18, 6.24, 26.04], [-3.45, 1.6, 24.8], [-1.21, 0.49, 24.68], [-2.78, 8.76, 23.52], [0.11, 8.02, 22.63], [-3.77, 6.04, 23.16], [-1.94, 6.97, 22.21], [-1.46, 9.31, 20.84], [-4.06, 9.09, 20.28], [1.56, 7.05, 20.52], [-1.23, 6.83, 20.06]], "relaxed_positions_A": [[-2.68, 5.36, 7.36], [-4.02, 4.02, 9.17], [-5.37, 2.68, 11.06], [-4.02, 4.02, 12.96], [-5.36, 2.69, 14.85], [-4.04, 4.02, 16.74], [-5.42, 2.63, 18.73], [-2.68, 8.05, 7.36], [-4.02, 6.71, 9.17], [-5.37, 5.37, 11.06], [-4.02, 6.71, 12.96], [-5.36, 5.37, 14.85], [-4.02, 6.69, 16.74], [-5.37, 5.33, 18.72], [-5.36, 2.68, 7.36], [-4.02, 9.39, 9.17], [-5.37, 8.05, 11.06], [-4.02, 9.39, 12.96], [-5.37, 8.04, 14.85], [-4.03, 9.41, 16.69], [-5.34, 8.04, 18.56], [0.01, 5.36, 7.36], [-1.34, 4.02, 9.17], [-2.68, 2.68, 11.06], [-1.34, 4.02, 12.96], [-2.68, 2.69, 14.86], [-1.35, 4.03, 16.76], [-2.73, 2.67, 18.64], [0.01, 8.05, 7.36], [-1.34, 6.71, 9.17], [-2.68, 5.37, 11.06], [-1.34, 6.71, 12.96], [-2.69, 5.36, 14.86], [-1.32, 6.7, 16.74], [-2.7, 5.34, 18.65], [-2.68, 2.68, 7.36], [-1.34, 9.39, 9.17], [-2.68, 8.05, 11.06], [-4.02, 1.34, 12.96], [-2.68, 8.04, 14.86], [-1.35, 9.39, 16.74], [-2.68, 8.03, 18.58], [-5.36, 5.36, 7.36], [-6.71, 4.02, 9.17], [-5.37, 10.73, 11.06], [-6.71, 4.02, 12.96], [0.0, 0.0, 14.84], [-6.68, 4.03, 16.75], [2.66, 8.04, 18.52], [-5.36, 8.05, 7.36], [-6.71, 6.71, 9.17], [0.0, 2.68, 11.06], [1.34, 4.02, 12.96], [0.01, 2.68, 14.84], [1.33, 3.99, 16.72], [-0.04, 2.7, 18.69], [-5.36, 10.73, 7.36], [1.34, 6.71, 9.17], [0.0, 5.37, 11.06], [1.34, 6.71, 12.96], [-0.01, 5.35, 14.85], [1.33, 6.69, 16.71], [0.08, 5.38, 18.69], [0.01, 2.68, 7.36], [-1.34, 1.34, 9.17], [0.0, 8.05, 11.06], [-1.34, 1.34, 12.96], [-0.01, 8.05, 14.86], [-1.33, 1.37, 16.69], [0.05, 8.14, 18.59], [0.23, 3.48, 35.94], [0.79, 5.99, 35.88], [-1.78, 2.47, 34.81], [-1.02, 5.09, 34.7], [-6.19, 6.98, 34.36], [-2.54, 4.33, 33.06], [-0.2, 3.26, 33.04], [2.15, 6.67, 31.82], [-6.29, 6.93, 31.78], [-0.42, 5.39, 31.76], [-2.52, 4.33, 30.52], [-0.17, 3.29, 30.43], [-6.33, 6.89, 29.21], [-1.85, 2.44, 28.98], [-0.95, 5.14, 28.75], [0.94, 6.06, 27.52], [-4.76, 7.7, 27.44], [1.2, 3.96, 26.19], [-0.99, 5.1, 26.17], [-1.4, 2.66, 26.14], [0.96, 6.09, 24.86], [-4.74, 7.76, 24.83], [-1.12, 5.14, 23.68], [-6.44, 6.9, 23.34], [-1.84, 2.45, 23.17], [0.04, 3.07, 21.94], [0.21, 5.64, 21.82], [-1.35, 4.07, 20.27], [-3.89, 6.51, 20.61], [-6.48, 6.86, 20.33], [-6.03, 2.58, 35.94], [-5.47, 5.1, 35.88], [-5.36, 9.63, 34.81], [-7.28, 4.2, 34.7], [-4.4, 3.4, 34.36], [-0.75, 0.75, 33.06], [-6.46, 2.37, 33.04], [-4.11, 5.78, 31.82], [-4.5, 3.35, 31.78], [-6.68, 4.5, 31.76], [-0.73, 0.75, 30.52], [-6.43, 2.39, 30.43], [-4.54, 3.31, 29.21], [-5.43, 9.59, 28.98], [-7.21, 4.24, 28.75], [-5.32, 5.16, 27.52], [-2.97, 4.12, 27.44], [-5.06, 3.07, 26.19], [-7.25, 4.21, 26.17], [-4.97, 9.82, 26.14], [-5.29, 5.19, 24.89], [-2.94, 4.12, 24.88], [-7.26, 4.08, 23.63], [-4.39, 3.29, 23.25], [-5.52, 9.5, 22.95], [-6.17, 2.5, 22.04], [-5.59, 5.04, 21.97], [-7.0, 3.95, 20.27], [-1.6, 1.52, 20.66], [-4.09, 3.88, 20.36], [-1.56, 7.05, 35.94], [-3.68, 1.52, 35.88], [-3.57, 6.05, 34.81], [-2.81, 8.67, 34.7], [0.07, 7.87, 34.36], [-4.33, 7.91, 33.06], [-1.99, 6.84, 33.04], [-2.32, 2.2, 31.82], [-0.03, 7.82, 31.78], [-2.21, 8.97, 31.76], [-4.31, 7.91, 30.52], [-1.96, 6.87, 30.43], [-0.07, 7.79, 29.21], [-3.64, 6.02, 28.98], [-2.74, 8.72, 28.75], [-3.53, 1.59, 27.52], [-1.18, 0.54, 27.44], [-0.59, 7.54, 26.19], [-2.78, 8.68, 26.17], [-3.19, 6.24, 26.14], [-3.46, 1.6, 24.89], [-1.21, 0.48, 24.74], [-2.77, 8.77, 23.58], [0.12, 8.06, 22.56], [-3.76, 6.07, 23.21], [-1.94, 6.99, 22.24], [-1.48, 9.29, 20.74], [-4.07, 9.13, 20.28], [1.54, 7.05, 20.51], [-1.25, 6.81, 20.08]], "largest_force_eV_per_A": 0.022}, "notes_on_the_results": {"warnings": ["The joined cell has rearranged, moving an atom of Al in CuAl by 2.0 Å, and another search could end elsewhere."]}, "run_times": ["structure search with the learned potential PET-MAD and D3 (160 atoms): 723 s on 16 vCPUs (AMD EPYC).", "r²SCAN+rVV10 relaxation of a slab in our DFT code, 7 runs (70 to 160 atoms): 27 to 559 s each on 16 vCPUs (AMD EPYC, Intel Xeon).", "r²SCAN+rVV10 single point of a slab in our DFT code, 7 runs (70 to 160 atoms): 51 to 517 s each on 16 vCPUs (AMD EPYC, Intel Xeon)."]}